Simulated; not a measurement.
{"title": "Te in place of P, by its depth in H-covered GaP(001)-2×2", "sort": "surface segregation", "process": "epitaxy on GaP from the vapour, or its doping, pretreatment or contamination", "equation": "Te (deep) + P (shallow) → Te (shallow) + P (deep)", "surface": "H-covered GaP(001)-2×2: rows of P dimers. One atom of each dimer bears H.", "series": [{"series": "surface segregation, as the dopant changes (its sublattice: anion sites; crystal: GaP; face: (001)-2×2; cover: H)", "what_changes": "the dopant", "here": "Te"}, {"series": "surface segregation, as the crystal changes (dopant: Te; its sublattice: anion sites; face: (001)-2×2; cover: H)", "what_changes": "the crystal", "here": "GaP"}], "method": {"slab": "The slab has 15 atomic layers, and was built at the bulk's r²SCAN+rVV10 lattice constants. Its lowest two layers are held, as is the underside's ending of H on three dangling bonds in four. The top's reconstruction and cover were chosen, and weren't tested against others. The dopant was relaxed from the lattice's sites, and from those with four neighbours in the lattice also with one bond stretched. No other form, such as an interstitial, was searched for. For this record DFT relaxed all but the 28 held atoms of the slab's 136 (Ga₅₆P₆₃H₁₆Te), in a periodic cell of 10.87 by 10.87 Å at 90° (1.18 nm²) that is 32.5 Å high.", "dft": "Plane-wave PAW DFT in our DFT code, with a cutoff of 510 eV (around which the plane waves fade out), a 2×2 mesh of k-points shifted from Γ by 0.5 and 0.5 of a step, Gaussian smearing of 0.02 eV and a dipole correction. Structures were converged on r²SCAN+rVV10's own forces, to 0.03 eV/Å unless a doubt says otherwise, by our optimiser, in which a learned potential only chooses the next point. Each energy is then a single point with a search for lower electronic states, magnetic ones included. The values in HSE06-D3(BJ), rev-vdW-DF2 and RPBE are such single points on r²SCAN+rVV10's structures, and not those methods' own minima or saddles. RPBE has no dispersion term, so can put a state that dispersion binds, as it does a large adsorbed molecule, far too high. The values on a finer k-mesh are single points on the same structures.", "search": "Each slab was relaxed by DFT from the built lattice, with no search for rebuilt forms, so a lower form may exist.", "warnings": "The optimiser's points go through the program's interface for dynamics, which can warn of a trajectory's energy whenever the search jumps to an unrelated structure. A real change of electronic state at a given structure shows against its single point, and is then listed as a doubt."}, "known_errors": ["This sort of step missed our check against measurements. Against 6 measured segregation enthalpies on Si(001) and Ge(001), r²SCAN+rVV10 was off by 0.29 eV on average (53% of their mean size), and too low in 4. On the same structures the error was 0.30 eV (53%) in HSE06-D3(BJ), 0.26 eV (47%) in rev-vdW-DF2, 0.28 eV (51%) in RPBE. Of 9 differences over 0.3 eV between those cases, r²SCAN+rVV10 had the right sign in 8, and was off by 0.39 eV (72%) on average. The references are all one laboratory's, from growth that may not have reached equilibrium, and no compound was checked.", "On our structures, mostly of non-metals, VASP's single points repeated 133 of r²SCAN+rVV10's barriers to 0.008 eV on average (1% of their mean size), and 159 reaction energies to 0.012 eV (1%). A finer k-mesh moved such values by under 0.01 eV on average (under 1%), and by 0.17 eV at most.", "Segregation energies can depend more on the k-mesh than that average, where the dopant gives a carrier. A dopant can also give its carrier to the surface's own states, and its energy then needn't have levelled off by the deep reference's layer.", "Energies are electronic ones, extrapolated to no smearing, with no zero-point, thermal or entropy terms and no spin–orbit coupling. They hold for this slab and coverage, and the slab's size wasn't varied for this case."], "doubts": ["Some of these results are doubtful; see the notes after them."], "values": [{"quantity": "segregation energy to the top atomic layer (a covered site)", "definition": "The neutral slab's energy with the Te atom there, less that with it in the ninth atomic layer, so it's negative where the shallower site is favoured. There is one Te atom to 118 Å² of the face, so neither state is the dilute bulk's. Where a layer has several such sites, the lowest counts. In a covered site the Te atom starts bonded to that site's H.", "eV": {"r²SCAN+rVV10": -0.84, "HSE06-D3(BJ)": -0.78, "rev-vdW-DF2": -0.74, "RPBE": -0.87, "r²SCAN+rVV10 on a finer k-mesh": -0.78}, "agreement": "The slab's 3 methods with dispersion agree on the sign, and span 0.10 eV, or 12% of r²SCAN+rVV10's value. RPBE, without dispersion, has the same sign as r²SCAN+rVV10."}, {"quantity": "segregation energy to the top atomic layer (a threefold site next to one anion)", "definition": "As for the value before, at this site.", "eV": {"r²SCAN+rVV10": -1.72, "HSE06-D3(BJ)": -1.63, "rev-vdW-DF2": -1.58, "RPBE": -1.69, "r²SCAN+rVV10 on a finer k-mesh": -1.66}, "agreement": "The slab's 3 methods with dispersion agree on the sign, and span 0.14 eV, or 8% of r²SCAN+rVV10's value. RPBE, without dispersion, has the same sign as r²SCAN+rVV10."}, {"quantity": "segregation energy to the third atomic layer", "definition": "As for the value before, at this site.", "eV": {"r²SCAN+rVV10": -0.39, "HSE06-D3(BJ)": -0.28, "rev-vdW-DF2": -0.5, "RPBE": -0.57, "r²SCAN+rVV10 on a finer k-mesh": -0.35}, "agreement": "The slab's 3 methods with dispersion agree on the sign, and span 0.22 eV, or 56% of r²SCAN+rVV10's value. RPBE, without dispersion, has the same sign as r²SCAN+rVV10."}, {"quantity": "segregation energy to the fifth atomic layer", "definition": "As for the value before, at this site.", "eV": {"r²SCAN+rVV10": -0.08, "HSE06-D3(BJ)": -0.07, "rev-vdW-DF2": -0.11, "RPBE": -0.09, "r²SCAN+rVV10 on a finer k-mesh": -0.07}, "agreement": "The slab's 3 methods with dispersion agree on the sign, and span 0.04 eV. RPBE, without dispersion, has the same sign as r²SCAN+rVV10."}, {"quantity": "segregation energy to the seventh atomic layer", "definition": "As for the value before, at this site.", "eV": {"r²SCAN+rVV10": -0.09, "HSE06-D3(BJ)": -0.11, "rev-vdW-DF2": -0.11, "RPBE": -0.09, "r²SCAN+rVV10 on a finer k-mesh": -0.11}, "agreement": "The slab's 3 methods with dispersion agree on the sign, and span 0.02 eV. RPBE, without dispersion, has the same sign as r²SCAN+rVV10."}], "notes": ["HSE06-D3(BJ)'s values are less sure, since the program warned of the state “Te in the seventh atomic layer” and the state “Te in the ninth atomic layer” (gap may close).", "In HSE06-D3(BJ) the total moment of the state “Te in the third atomic layer” and the state “Te in the fifth atomic layer” doesn't fit the number of electrons, since levels are partly filled over the k-points. A state with a gap may lie lower in that method.", "In HSE06-D3(BJ) the atoms' moments differ much from r²SCAN+rVV10's in the state “Te in the ninth atomic layer”."], "states": {"about": "All of these are r²SCAN+rVV10's, unless a key names another method. An atom's number is its place in the cell, and a bonded neighbour is any atom within about 1.3 times the sum of the covalent radii, which at a saddle can be a mere contact. Bader's charges are left out where their basins were doubtful, and on a slab with covalent bonds between like atoms, where their signs can mislead. Löwdin's are on another scale, and are too positive by the electrons that their orbitals miss, as their mean shows. Atoms' moments are Hirshfeld's. A slab's gap and edges are those of the whole thin slab at its k-points, surface states and underside included, so they aren't the material's own. Those points omit Γ, so they can overstate even the slab's gap, and serve only to compare states. The dipole is the whole cell's, and is positive where its positive end is on top.", "each": [{"state": "Te in the top atomic layer (a covered site)", "formula": "Ga₅₆P₆₃H₁₆Te", "forms_relaxed_by_dft": 1, "bonded_neighbours_Å": {"Te4": "H135 1.68, Ga12 2.70, Ga14 2.70"}, "loewdin_charges_e": {"Te4": 0.27, "mean of all atoms": 0.03}, "moments_muB": {"cell": 1.0, "P5": 0.73}, "gap_eV": {"r²SCAN+rVV10": 0.84, "HSE06-D3(BJ)": 1.37}, "band_edges_from_the_vacuum_eV": {"r²SCAN+rVV10": {"highest_filled": -5.25, "lowest_empty": -4.42}, "HSE06-D3(BJ)": {"highest_filled": -5.53, "lowest_empty": -4.17}}, "dipole_e_Å": -0.31, "positions_Å": "Te4 6.71 4.24 26.29; Ga12 5.27 2.72 24.58; Ga14 8.24 5.68 24.58; H135 7.89 3.06 26.45"}, {"state": "Te in the top atomic layer (a threefold site next to one anion)", "formula": "Ga₅₆P₆₃H₁₆Te", "forms_relaxed_by_dft": 1, "bonded_neighbours_Å": {"Te5": "Ga16 2.61, Ga13 2.61"}, "loewdin_charges_e": {"Te5": 0.07, "mean of all atoms": 0.03}, "moments_muB": {"cell": 1.0, "P4": 0.4, "Te5": 0.4}, "gap_eV": {"r²SCAN+rVV10": 0.96, "HSE06-D3(BJ)": 1.37}, "band_edges_from_the_vacuum_eV": {"r²SCAN+rVV10": {"highest_filled": -4.93, "lowest_empty": -3.97}, "HSE06-D3(BJ)": {"highest_filled": -5.18, "lowest_empty": -3.81}}, "dipole_e_Å": -0.25, "positions_Å": "Te5 4.28 6.68 26.34; Ga13 2.85 5.39 24.58; Ga16 5.57 8.11 24.58"}, {"state": "Te in the third atomic layer", "formula": "Ga₅₆P₆₃H₁₆Te", "forms_relaxed_by_dft": 4, "bonded_neighbours_Å": {"Te18": "Ga10 2.69, Ga12 2.69, Ga28 2.72, Ga26 2.72"}, "loewdin_charges_e": {"Te18": 0.28, "mean of all atoms": 0.03}, "gap_eV": {"r²SCAN+rVV10": 0.0, "HSE06-D3(BJ)": 0.0}, "dipole_e_Å": -0.19, "positions_Å": "Ga10 8.60 -0.20 24.84; Ga12 5.08 3.00 24.84; Te18 6.84 1.40 23.59; Ga26 5.34 -0.11 21.90; Ga28 8.33 2.91 21.90"}, {"state": "Te in the fifth atomic layer", "formula": "Ga₅₆P₆₃H₁₆Te", "forms_relaxed_by_dft": 4, "bonded_neighbours_Å": {"Te37": "Ga30 2.63, Ga45 2.65, Ga48 2.65, Ga31 2.71"}, "loewdin_charges_e": {"Te37": 0.29, "mean of all atoms": 0.03}, "gap_eV": {"r²SCAN+rVV10": 0.0, "HSE06-D3(BJ)": 0.0}, "dipole_e_Å": -0.28, "positions_Å": "Ga30 5.64 5.32 21.91; Ga31 2.55 8.40 22.28; Te37 4.04 6.92 20.57; Ga45 2.57 5.35 19.03; Ga48 5.61 8.38 19.03"}, {"state": "Te in the seventh atomic layer", "formula": "Ga₅₆P₆₃H₁₆Te", "forms_relaxed_by_dft": 4, "bonded_neighbours_Å": {"Te51": "Ga59 2.66, Ga62 2.66, Ga44 2.67, Ga45 2.67"}, "loewdin_charges_e": {"Te51": 0.28, "mean of all atoms": 0.03}, "moments_muB": {"cell": 0.84}, "gap_eV": {"r²SCAN+rVV10": 0.03, "HSE06-D3(BJ)": 0.14}, "band_edges_from_the_vacuum_eV": {"HSE06-D3(BJ)": {"highest_filled": -3.09, "lowest_empty": -2.95}}, "dipole_e_Å": -0.27, "positions_Å": "Ga44 5.69 2.54 19.36; Ga45 2.55 5.70 19.36; Te51 4.12 4.12 17.89; Ga59 2.60 2.60 16.34; Ga62 5.64 5.64 16.33"}, {"state": "Te in the ninth atomic layer", "formula": "Ga₅₆P₆₃H₁₆Te", "forms_relaxed_by_dft": 4, "bonded_neighbours_Å": {"Te69": "Ga63 2.64, Ga80 2.65, Ga77 2.65, Ga62 2.67"}, "loewdin_charges_e": {"Te69": 0.29, "mean of all atoms": 0.03}, "gap_eV": {"r²SCAN+rVV10": 0.0, "HSE06-D3(BJ)": 0.1}, "band_edges_from_the_vacuum_eV": {"HSE06-D3(BJ)": {"highest_filled": -3.06, "lowest_empty": -2.95}}, "dipole_e_Å": -0.3, "positions_Å": "Ga62 5.66 5.30 16.70; Ga63 2.60 8.36 16.62; Te69 4.14 6.82 15.13; Ga77 2.59 5.31 13.59; Ga80 5.66 8.35 13.59"}]}, "notes_on_the_results": {"doubts": ["As DFT relaxed the state “Te in the top atomic layer (a covered site)”, Te4–P5 parted.", "The slab is bonded otherwise in the state “Te in the top atomic layer (a covered site)” than in “Te in the ninth atomic layer” (Te4–P5 parted), so the energy between them includes that rebuilding.", "In the state “Te in the top atomic layer (a threefold site next to one anion)”, P4–Te5 has opened to 3.18 Å, so the dopant doesn't have all of that site's bonds."]}, "run_times": ["r²SCAN+rVV10 relaxation in our DFT code, with the learned potential PET-MAD choosing the steps, 18 runs (136 atoms): 618 to 2,840 s each on 16 vCPUs (AMD EPYC, Intel Xeon).", "r²SCAN+rVV10 single point in our DFT code, with a search for lower electronic states, 18 runs (136 atoms): 226 to 904 s each on 16 vCPUs (AMD EPYC, AMD EPYC 9755, Intel Xeon, Intel Xeon 6975P-C).", "rev-vdW-DF2 single point in our DFT code, with a search for lower electronic states, 6 runs (136 atoms): 236 to 363 s each on 16 vCPUs (AMD EPYC, Intel Xeon).", "RPBE single point in our DFT code, with a search for lower electronic states, 6 runs (136 atoms): 142 to 277 s each on 16 vCPUs (AMD EPYC).", "HSE06-D3(BJ) single point in our DFT code, with a search for lower electronic states, 6 runs (136 atoms): 31 to 38 s each on one H100.", "r²SCAN+rVV10 single point in our DFT code, with a search for lower electronic states, 6 runs (136 atoms): 352 to 718 s each on 60 vCPUs (AMD EPYC, Intel Xeon)."]}